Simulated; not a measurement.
{"formula": "C8H5NO4", "space_group": "Pna2_1", "property": "orbital make-up of the electronic states", "method": {"name": "r²SCAN+rVV10, with Löwdin's projections of the states", "program": "our DFT code", "known_error": "In our tests on 61 crystals, our DFT code and VASP agreed within 0.05 eV on a centre and 1 point on a share nine times in ten, but another choice of orbitals often changes a share by 10 to 60% of itself, and typically moves a centre by 0.1 eV, or by 0.3 for an early metal's d and 0.7 for a metal's p."}, "notes": ["Our DFT code projects the states on free atoms' orbitals, made orthogonal by Löwdin's method, and our own script averages over energy, so counts and shares are approximate.", "A shell's centre is the mean energy of the middle 80% of its filled states, over all its element's atoms, and its marks are the means around their 10% and 90% points. Its count includes its share of the bonds, so a formally empty shell has one too.", "What a shell has below the lowest energy that is counted, as in the 2s bands of N, O and F, is left out, so its count can be short.", "Energies are from the valence-band top, and states are counted down to −12 eV. A shell may have gaps between its marks, so its centre is a mean and needn't be a level. Weight in a distant band can pull a mark far out, and the centre too.", "The shares of the highest filled and the lowest empty state are means over any states that are degenerate with them. Those within 0.3 eV can differ, since a flatter band nearby can outweigh that state.", "The rest of the states lies in shells that aren't named, such as most elements' outer s, or in no orbital, as between the atoms.", "The remaining notes are on the crystal's structure and ground state.", "In a crystal of molecules, the gap in r²SCAN+rVV10 was typically 35 to 45% narrower than by G₀W₀ in our tests."], "values": {"filled_shells": {"C 2p": {"electrons_per_atom": 2.7, "centre_eV": -4.36, "lower_mark_eV": -9.0, "upper_mark_eV": -0.4}, "H 1s": {"electrons_per_atom": 0.7, "centre_eV": -5.04, "lower_mark_eV": -9.5, "upper_mark_eV": -1.9}, "O 2p": {"electrons_per_atom": 4.4, "centre_eV": -2.96, "lower_mark_eV": -7.6, "upper_mark_eV": -0.4}, "N 2p": {"electrons_per_atom": 1.9, "centre_eV": -7.25, "lower_mark_eV": -8.4, "upper_mark_eV": -5.7}}, "shares_within_0.3_eV_of_the_valence_band_top_percent": {"C 2p": 48, "O 2p": 46, "H 1s": 4, "the rest": 2}, "shares_within_0.3_eV_of_the_conduction_band_bottom_percent": {"O 2p": 42, "C 2p": 28, "N 2p": 27, "H 1s": 1, "the rest": 2}, "shares_of_the_highest_filled_state_percent": {"C 2p": 49, "O 2p": 45, "H 1s": 4, "the rest": 2}, "shares_of_the_lowest_empty_state_percent": {"O 2p": 40, "C 2p": 30, "N 2p": 26, "H 1s": 2, "the rest": 2}}, "structure": {"cell": {"a": 9.132, "b": 13.096, "c": 5.939}, "sites": [["C", "4a", 0.0587, 0.1824, 0], ["C", "4a", 0.0528, 0.2823, 0.0779], ["C", "4a", 0.1165, 0.3138, 0.2801], ["C", "4a", 0.1281, 0.1136, 0.1401], ["C", "4a", 0.1436, 0.0028, 0.114], ["C", "4a", 0.1892, 0.1419, 0.3454], ["C", "4a", 0.187, 0.243, 0.4159], ["C", "4a", 0.2546, 0.5476, 0.9556], ["H", "4a", -0.0077, 0.8397, 0.3429], ["H", "4a", 0.1099, 0.3932, 0.3296], ["H", "4a", 0.1366, 0.5482, 0.9811], ["H", "4a", 0.1919, 0.0307, 0.6161], ["H", "4a", 0.2624, 0.7672, 0.0717], ["O", "4a", 0.0496, 0.5583, 0.5239], ["O", "4a", 0.0744, 0.671, 0.26], ["O", "4a", 0.1055, 0.9479, 0.9611], ["O", "4a", 0.2111, 0.9659, 0.3002], ["N", "4a", 0.0282, 0.6438, 0.4443]], "relaxed_in": "r²SCAN+rVV10", "starting_structure": "a measured one from the Crystallography Open Database"}, "ground_state": {"method": "r²SCAN+rVV10", "program": "our DFT code", "energy_above_hull_meV_per_atom": 405, "magnetic_order": "none"}, "notes_on_the_results": {"notes": ["The remaining notes are on the crystal's structure and ground state.", "Its volume ends 8% smaller than in the measured structure from which it began. The calculation leaves out thermal and zero-point expansion."]}, "run_times": {"this_property": ["Our DFT code, r²SCAN+rVV10 single point with density of states (72 atoms, 45 k-points, 300-point k-mesh for the density of states): 6.0 min on 16 vCPUs (Intel Xeon)."]}}